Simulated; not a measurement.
{"material": "amorphous SiO₂/largely crystalline HfO₂ with an oxide layer of 50% Gd and 50% Zr", "family": "dipole layers between amorphous silica and largely crystalline hafnia", "design": {"dopant": "Gd", "codopant": "Zr", "share": 50}, "added_cations_1e14_per_cm2": {"Gd": 3.63, "Zr": 3.63}, "method": "Learned potentials made this structure. NEP89 quenched the two films, and PET-MAD relaxed them, and then, with every mass set to 25 u, melted the middle of the stack at 5000 K, held it at 3200 K for 4.5 ps, cooled it to 1400 K in 9 ps and then to 100 K, and relaxed it. r²SCAN in VASP at 420 eV (PAW, Γ point, dipole correction) then relaxed it for up to 12 steps, towards 0.12 eV/Å. Atoms tagged 0 stayed where the potentials put them, and those tagged 2 moved as one body. A threshold shift is the vacuum step of a blank, which is the same stack with a layer of HfO₂, less this stack's. The learned potential is poor for open 4f shells, so it melted Y in place of Gd, and only the DFT relaxation tells the two apart. There Gd is trivalent, with its 4f electrons held in the core, so their levels are left out of the gap. Our DFT code has no PAW file of Eu, Gd or Yb with 4f in the core, so VASP calculated these cells. The undoped ones are our DFT code's.", "check_against_measurements": "This method missed its check: for six elements, differences between mean shifts were 0.32 V off, where 0.25 was allowed and predicting no change gives 0.44. That supports a large change's direction, and not its size. The other quantities are unchecked. Measured with Gd alone, in other stacks: about −0.35 V from a cap of unknown dose, though +0.11 V without the gate's silicon overlayer (Caraveo-Frescas et al., Applied Physics Letters, 2012). No measured shift was compared for Zr.", "limits": "There is no silicon channel, gate metal or fixed charge, and the layer was put at the interface by hand. The potentials have no explicit long-range electrostatics. PET-MAD's energies favour large dipoles more than r²SCAN's do, so it probably exaggerates differences between layers. The slab's free faces can set its gap. The melt's height is fixed by an assumed volume for each oxide, which the added thickness mostly repeats.", "note": "This is one small glass. Its step scatters from glass to glass by 0.6 to 1.2 V, depending on the layer, so only the mean of many is a prediction. A state's shares are of its weight inside VASP's PAW spheres, and another division would give other shares.", "zero_of_the_shifts": "The blank only adds HfO₂ to HfO₂, which should shift nothing, yet its vacuum step lies 0.26 ± 0.05 V from that of the stack with no layer, for an unknown cause. So the zero of these shifts is unsure by about that much, and those from the blank were mostly more negative than the measured ones. This layer's mean shift is negative from the blank and positive from the stack with no layer, so the calculation doesn't show which way it moves a threshold.", "threshold_shift_of_all_cells_V": {"mean": -0.202, "standard_error": 0.063, "cells": 128, "mean_from_the_stack_with_no_layer": 0.063}, "r2SCAN": {"vacuum_step_hafnia_less_silica_eV": -2.119, "slab_gap_eV": 3.83, "highest_filled_state_shares": {"O": 0.96, "Si": 0.0, "Hf": 0.03, "Zr": 0.0, "Gd": 0.01}, "lowest_empty_state_shares": {"O": 0.14, "Si": 0.0, "Hf": 0.85, "Zr": 0.01, "Gd": 0.0}, "threshold_shift_V": 0.261, "largest_force_left_eV_per_angstrom": 0.143, "dopants": {"Gd": {"effective_coordination_number": 5.03, "oxygen_bond_angstrom": 2.285, "share_of_its_oxygens_on_Si": 0.5, "share_of_its_oxygens_on_Hf": 0.78}, "Zr": {"effective_coordination_number": 5.14, "oxygen_bond_angstrom": 2.082, "share_of_its_oxygens_on_Si": 0.19, "share_of_its_oxygens_on_Hf": 0.9}}, "Si_O_Si_bridges": 37, "oxygens_on_one_Si": 22, "O_O_bonds": 0}, "structure_from_the_learned_potentials": {"cell_angstrom": [10.5, 10.5, 29.0], "elements": "O O Si O Si O O O O O Si Si O O O O O O O Si O O Si O O O O O Si O O O O Si O Si O Si O O Si O O O Si O O O Si O Si Si Si Si Si O O O O O O O O O Si Si Si Si O Si O Si Hf O O O Hf Hf O O O O O O Hf Hf O O O O O O O O O O O O O O O Hf Hf O O Hf Hf O O Hf Hf O O O Hf O O Hf Hf Hf O Hf O O O O O Hf O O Hf Hf O Hf O O O O Hf Hf O O Hf Hf O Zr Gd O Gd O O Gd O Zr O O O Gd O O Zr O O O O Zr", "tags": "0001001101111000001110110011010100000101011001001011111111001111100000001122122121212221211112212222221121111222212211221121211222112111121211121111111111111111111111", "positions_angstrom": [[3.497, 2.172, 6.1], [4.709, 10.22, 8.427], [0.591, 2.062, 8.462], [7.368, 2.567, 9.174], [2.102, 1.363, 6.11], [1.678, 7.81, 5.002], [0.605, 2.653, 10.028], [0.111, 5.485, 9.871], [9.574, 1.588, 8.118], [8.483, 0.699, 10.472], [5.978, 3.394, 9.05], [8.356, 6.776, 19.329], [5.187, 3.736, 10.431], [1.025, 2.388, 5.444], [9.637, 4.157, 6.193], [4.038, 8.484, 5.654], [7.383, 0.137, 8.069], [5.687, 0.768, 6.26], [4.206, 8.656, 10.48], [4.056, 4.735, 11.112], [8.634, 8.966, 11.83], [10.448, 8.305, 8.735], [5.212, 9.789, 9.949], [10.318, 4.432, 17.964], [1.365, 6.654, 7.382], [8.922, 6.267, 7.813], [8.508, 7.027, 10.19], [2.195, 7.541, 9.653], [2.509, 8.99, 5.76], [6.848, 10.413, 12.798], [2.26, 10.498, 5.235], [5.113, 0.597, 10.831], [4.19, 7.248, 8.03], [8.236, 1.189, 8.937], [9.948, 6.637, 5.467], [6.011, 10.142, 7.401], [7.526, 5.428, 5.773], [3.793, 7.368, 9.602], [5.747, 3.474, 6.174], [8.613, 2.72, 16.84], [4.978, 2.168, 6.714], [2.713, 4.119, 18.222], [0.237, 4.123, 12.239], [4.911, 2.234, 8.357], [9.001, 5.64, 6.321], [6.591, 7.123, 12.0], [5.216, 6.1, 6.134], [1.629, 1.094, 7.658], [9.292, 4.172, 16.671], [0.963, 3.523, 7.822], [4.437, 6.364, 19.145], [9.705, 6.743, 9.16], [6.173, 3.123, 14.287], [0.83, 4.19, 10.68], [7.55, 7.993, 11.048], [4.348, 6.059, 10.254], [4.33, 5.065, 12.657], [2.464, 4.366, 10.866], [6.573, 4.87, 8.227], [2.074, 9.091, 7.312], [4.977, 10.394, 14.743], [6.658, 8.999, 10.081], [4.244, 9.491, 17.734], [4.856, 10.278, 20.247], [8.313, 0.051, 11.952], [6.244, 4.941, 6.62], [4.938, 7.596, 6.662], [1.471, 7.997, 8.308], [6.199, 8.6, 6.934], [1.042, 6.544, 5.783], [1.518, 5.007, 5.5], [0.704, 3.779, 6.219], [6.584, 9.161, 19.785], [4.76, 2.556, 20.031], [6.434, 6.506, 22.183], [9.934, 3.983, 21.993], [4.71, 0.628, 12.762], [8.184, 5.391, 22.475], [8.18, 9.27, 23.929], [9.673, 10.132, 18.149], [6.434, 3.982, 21.991], [6.669, 8.851, 15.882], [2.934, 6.506, 22.184], [7.516, 7.581, 18.178], [4.683, 5.392, 22.475], [1.182, 0.144, 22.461], [8.187, 6.831, 23.995], [9.146, 9.482, 15.404], [9.933, 1.263, 22.175], [8.25, 10.431, 20.296], [1.18, 4.986, 20.306], [9.961, 7.068, 19.14], [8.137, 2.779, 20.066], [4.681, 9.271, 23.933], [4.684, 6.83, 23.998], [2.644, 3.331, 15.018], [6.431, 9.234, 21.979], [4.682, 4.017, 23.944], [9.934, 6.509, 22.173], [4.682, 1.575, 23.99], [9.934, 9.237, 21.977], [6.434, 7.981, 23.566], [3.848, 4.24, 16.503], [5.132, 7.732, 19.706], [2.934, 9.232, 21.979], [8.173, 1.485, 18.417], [8.299, 7.424, 16.15], [2.858, 0.654, 13.154], [6.67, 0.047, 18.239], [1.183, 5.391, 22.474], [9.934, 7.979, 23.56], [1.184, 4.018, 23.946], [1.183, 1.575, 23.992], [8.335, 5.462, 16.811], [2.934, 7.98, 23.566], [2.933, 1.258, 22.174], [8.105, 7.887, 20.514], [0.6, 9.261, 16.306], [9.934, 2.725, 23.573], [6.433, 2.724, 23.571], [2.936, 7.043, 19.1], [6.041, 6.036, 13.575], [8.182, 4.017, 23.947], [10.047, 2.036, 18.718], [2.932, 3.982, 21.99], [4.687, 5.194, 20.299], [2.967, 0.912, 18.973], [4.682, 0.142, 22.459], [1.179, 6.83, 23.995], [6.433, 1.258, 22.177], [3.199, 9.148, 19.447], [4.909, 1.155, 18.389], [8.183, 1.575, 23.994], [10.147, 3.645, 19.904], [10.114, 4.152, 15.192], [1.474, 9.033, 18.181], [6.418, 2.622, 18.224], [1.182, 9.27, 23.932], [1.03, 0.793, 18.579], [8.183, 0.145, 22.46], [8.002, 5.325, 19.987], [7.167, 4.056, 13.347], [6.395, 3.783, 19.831], [2.933, 2.724, 23.569], [4.929, 5.647, 17.796], [2.863, 3.357, 20.019], [1.242, 6.122, 17.96], [5.031, 2.41, 13.41], [9.132, 3.102, 13.458], [4.786, 7.152, 14.642], [1.107, 0.785, 16.557], [2.854, 1.143, 15.236], [9.095, 0.951, 13.044], [7.413, 10.379, 14.794], [10.398, 7.356, 16.393], [7.151, 1.927, 14.856], [4.188, 2.136, 16.798], [1.589, 4.882, 14.263], [2.438, 5.704, 16.067], [2.433, 9.158, 15.469], [4.493, 8.725, 15.759], [1.201, 2.356, 20.277], [7.687, 6.681, 14.491], [5.508, 4.278, 15.226], [1.12, 10.083, 20.342], [9.882, 9.053, 19.859]]}, "structure_after_r2SCAN": {"cell_angstrom": [10.5, 10.5, 29.0], "elements": "O O Si O Si O O O O O Si Si O O O O O O O Si O O Si O O O O O Si O O O O Si O Si O Si O O Si O O O Si O O O Si O Si Si Si Si Si O O O O O O O O O Si Si Si Si O Si O Si Hf O O O Hf Hf O O O O O O Hf Hf O O O O O O O O O O O O O O O Hf Hf O O Hf Hf O O Hf Hf O O O Hf O O Hf Hf Hf O Hf O O O O O Hf O O Hf Hf O Hf O O O O Hf Hf O O Hf Hf O Zr Gd O Gd O O Gd O Zr O O O Gd O O Zr O O O O Zr", "tags": "0001001101111000001110110011010100000101011001001011111111001111100000001122122121212221211112212222221121111222212211221121211222112111121211121111111111111111111111", "positions_angstrom": [[3.497, 2.172, 6.1], [4.709, 10.22, 8.427], [0.591, 2.062, 8.462], [7.364, 2.561, 9.184], [2.102, 1.363, 6.11], [1.678, 7.81, 5.002], [0.646, 2.647, 10.019], [0.149, 5.492, 9.82], [9.574, 1.588, 8.118], [8.58, 0.725, 10.449], [5.983, 3.394, 9.048], [8.826, 7.185, 19.125], [5.21, 3.758, 10.439], [1.025, 2.388, 5.444], [9.637, 4.157, 6.193], [4.038, 8.484, 5.654], [7.383, 0.137, 8.069], [5.687, 0.768, 6.26], [4.262, 8.686, 10.488], [4.084, 4.775, 11.084], [8.69, 9.015, 11.812], [10.448, 8.305, 8.735], [5.265, 9.809, 9.929], [10.72, 4.852, 17.71], [1.365, 6.654, 7.382], [8.922, 6.267, 7.813], [8.573, 7.049, 10.191], [2.221, 7.589, 9.657], [2.509, 8.99, 5.76], [6.952, 10.558, 12.716], [2.26, 10.498, 5.235], [5.234, 0.666, 10.738], [4.19, 7.248, 8.03], [8.236, 1.189, 8.937], [9.948, 6.637, 5.467], [6.011, 10.142, 7.401], [7.526, 5.428, 5.773], [3.82, 7.408, 9.603], [5.747, 3.474, 6.174], [9.146, 3.075, 16.362], [4.978, 2.168, 6.714], [3.157, 4.528, 17.968], [0.342, 4.17, 12.192], [4.911, 2.234, 8.357], [9.001, 5.64, 6.321], [6.634, 7.168, 11.886], [5.216, 6.1, 6.134], [1.629, 1.094, 7.658], [9.726, 4.604, 16.406], [0.963, 3.523, 7.822], [4.849, 6.855, 18.83], [9.73, 6.744, 9.138], [6.4, 3.258, 14.241], [0.865, 4.198, 10.627], [7.622, 8.054, 10.994], [4.388, 6.098, 10.244], [4.259, 5.136, 12.647], [2.499, 4.406, 10.811], [6.573, 4.87, 8.227], [2.074, 9.091, 7.312], [5.149, 10.486, 14.578], [6.716, 9.037, 10.032], [4.513, 9.993, 17.483], [5.318, 10.715, 19.936], [8.438, 0.117, 11.934], [6.244, 4.941, 6.62], [4.938, 7.596, 6.662], [1.471, 7.997, 8.308], [6.199, 8.6, 6.934], [1.042, 6.544, 5.783], [1.518, 5.007, 5.5], [0.704, 3.779, 6.219], [7.072, 9.58, 19.479], [5.289, 2.975, 19.73], [6.938, 6.917, 21.849], [10.438, 4.394, 21.659], [4.878, 0.806, 12.648], [8.688, 5.801, 22.141], [8.684, 9.68, 23.595], [10.05, 10.539, 17.84], [6.938, 4.392, 21.657], [6.822, 8.937, 15.751], [3.438, 6.916, 21.85], [7.937, 7.954, 17.989], [5.187, 5.802, 22.141], [1.686, 0.554, 22.127], [8.691, 7.242, 23.661], [9.286, 9.695, 15.299], [10.437, 1.673, 21.841], [8.724, 10.858, 19.973], [1.656, 5.357, 20.008], [10.423, 7.46, 18.921], [8.635, 3.172, 19.713], [5.185, 9.681, 23.598], [5.188, 7.241, 23.664], [2.898, 3.635, 14.891], [6.935, 9.645, 21.645], [5.186, 4.428, 23.61], [10.438, 6.919, 21.839], [5.185, 1.986, 23.655], [10.438, 9.648, 21.643], [6.938, 8.391, 23.231], [4.108, 4.642, 16.213], [5.553, 8.223, 19.386], [3.438, 9.642, 21.644], [8.649, 1.873, 18.05], [8.541, 7.676, 15.951], [3.032, 0.866, 13.018], [7.119, 0.434, 17.9], [1.686, 5.802, 22.14], [10.438, 8.389, 23.226], [1.688, 4.428, 23.612], [1.687, 1.985, 23.658], [8.612, 5.748, 16.679], [3.438, 8.391, 23.232], [3.437, 1.668, 21.839], [8.594, 8.335, 20.266], [0.785, 9.594, 16.129], [10.438, 3.135, 23.239], [6.937, 3.134, 23.237], [3.328, 7.514, 18.95], [6.269, 6.142, 13.508], [8.686, 4.427, 23.613], [10.51, 2.45, 18.35], [3.436, 4.392, 21.656], [5.241, 5.647, 19.902], [3.405, 1.543, 18.698], [5.186, 0.552, 22.125], [1.683, 7.24, 23.661], [6.937, 1.669, 21.843], [3.627, 9.56, 19.231], [5.37, 1.581, 18.086], [8.687, 1.986, 23.659], [10.624, 4.024, 19.606], [10.508, 4.708, 14.958], [1.762, 9.429, 17.999], [6.925, 3.025, 17.899], [1.686, 9.68, 23.597], [1.49, 1.213, 18.299], [8.687, 0.555, 22.126], [8.491, 5.732, 19.778], [7.438, 4.083, 13.26], [6.912, 4.161, 19.528], [3.437, 3.134, 23.235], [5.123, 6.338, 17.336], [3.327, 3.658, 19.717], [1.678, 6.547, 17.671], [5.207, 2.551, 13.426], [9.415, 3.176, 13.64], [4.992, 7.313, 14.41], [1.427, 1.099, 16.302], [3.22, 1.447, 15.098], [9.217, 0.979, 13.062], [7.503, 10.53, 14.723], [10.647, 7.692, 16.24], [7.261, 2.044, 14.933], [4.645, 2.548, 16.534], [2.006, 5.184, 13.837], [2.761, 6.08, 15.723], [2.631, 9.313, 15.356], [4.637, 8.814, 15.611], [1.616, 2.732, 20.016], [7.885, 6.859, 14.323], [5.821, 4.555, 15.059], [1.638, 10.534, 20.06], [10.394, 9.458, 19.542]]}, "run_times": ["melt and quench of 2 cells with the learned potential PET-MAD, 64 runs (166 atoms): 2,068 to 4,930 s each on 4 vCPUs (AMD EPYC, Intel Xeon).", "r²SCAN relaxation in VASP, 128 runs (166 atoms): 1,004 to 11,550 s each on 16 vCPUs (AMD EPYC, Intel Xeon).", "HSE06 single point in VASP, 4 runs (166 atoms): 1,607 to 2,056 s each on 16 vCPUs (AMD EPYC, Intel Xeon)."]}